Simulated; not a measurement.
{"formula": "Sr2YTaO6", "space_group": "P2_1/c", "property": "infrared spectrum", "method": {"name": "r²SCAN, from the harmonic vibrations at Γ and the Born charges", "program": "dft", "known_error": "In our tests of r²SCAN on 200 measured infrared and Raman lines of 41 crystals, half of the frequencies were within 1.6% and nine in ten within 7%, soft ones worst, but no intensity was compared with a measurement."}, "notes": ["By symmetry, the optical modes are 12Ag + 12Bg, seen in Raman spectra alone; and 17Au + 16Bu, seen in infrared spectra alone.", "The lines are at their harmonic, transverse frequencies. Stability away from Γ wasn't calculated. Only some are described one by one, mostly the strongest. Intensities are areas, averaged over directions and for a mole of the formula as it's written. A relative one has the largest as 100, and is null where symmetry forbids the line. Brackets give the direction of the field that is absorbed. Only the main shares of the kinetic energy are given. A line with no motion named may still stretch bonds.", "The values leave out spin–orbit coupling.", "The remaining notes are on the crystal's structure and ground state.", "In a wide-gap oxide of Ti, V, Nb, Ta, Mo or W, the gap in r²SCAN is typically 0 to 15% below the measured edge of absorption, by our tests."], "caution": "Some of these results are doubtful; see the notes after them.", "structure": {"cell": {"a": 5.808, "b": 5.884, "c": 10.07, "beta": 125.02}, "sites": [["Sr", "4e", 0.258, 0.0363, 0.7496], ["Y", "2a", 0, 0, 0], ["Ta", "2d", 0.5, 0, 0.5], ["O", "4e", 0.1848, 0.0238, 0.2655], ["O", "4e", 0.2676, 0.6973, 0.041], ["O", "4e", 0.3502, 0.226, 0.0447]], "relaxed_in": "r²SCAN", "starting_structure": "a measured one from the Crystallography Open Database"}, "values": {"infrared_active_lines": 33, "strongest_line_cm-1": 520, "its_intensity_km_per_mol": 1180, "total_intensity_km_per_mol": 11051, "highest_polar_longitudinal_frequency_cm-1": 701, "lines": [{"frequency_cm-1": 87, "symmetry": "Au (∥ b)", "relative_intensity": 0, "raman_active": false, "kinetic_energy": "Ta 41%, Sr 37%, O 15%"}, {"frequency_cm-1": 202, "symmetry": "Bu (⊥ b)", "relative_intensity": 65, "raman_active": false, "kinetic_energy": "Y 42%, O 41%"}, {"frequency_cm-1": 206, "symmetry": "Bu (⊥ b)", "relative_intensity": 83, "raman_active": false, "kinetic_energy": "Y 49%, O 37%"}, {"frequency_cm-1": 263, "symmetry": "Au (∥ b)", "relative_intensity": 89, "raman_active": false, "kinetic_energy": "O 55%, Ta 28%", "motion": "bends TaO₆ groups"}, {"frequency_cm-1": 298, "symmetry": "Bu (⊥ b)", "relative_intensity": 69, "raman_active": false, "kinetic_energy": "O 55%, Y 24%, Ta 20%"}, {"frequency_cm-1": 305, "symmetry": "Bu (⊥ b)", "relative_intensity": 81, "raman_active": false, "kinetic_energy": "O 63%, Ta 17%, Y 17%", "motion": "bends TaO₆ groups"}, {"frequency_cm-1": 511, "symmetry": "Au (∥ b)", "relative_intensity": 96, "raman_active": false, "kinetic_energy": "O 98%", "motion": "stretches Ta–O antisymmetrically"}, {"frequency_cm-1": 520, "symmetry": "Bu (⊥ b)", "relative_intensity": 100, "raman_active": false, "kinetic_energy": "O 99%", "motion": "stretches Ta–O antisymmetrically"}, {"frequency_cm-1": 530, "symmetry": "Bu (⊥ b)", "relative_intensity": 91, "raman_active": false, "kinetic_energy": "O 99%", "motion": "stretches Ta–O antisymmetrically"}, {"frequency_cm-1": 800, "symmetry": "Ag", "relative_intensity": null, "raman_active": true, "kinetic_energy": "O 100%", "motion": "stretches Ta–O symmetrically"}], "all_absorbing_lines_cm-1": [87, 94, 100, 100, 117, 122, 126, 142, 144, 183, 201, 202, 206, 210, 216, 232, 235, 243, 248, 263, 292, 298, 305, 319, 351, 365, 438, 502, 509, 511, 520, 525, 530], "their_relative_intensities": [0, 2, 3, 11, 0, 2, 21, 21, 18, 24, 5, 65, 83, 30, 35, 0, 4, 20, 4, 89, 0, 69, 81, 34, 2, 1, 2, 7, 7, 96, 100, 8, 91]}, "ground_state": {"method": "r²SCAN", "program": "dft", "energy_above_hull_meV_per_atom": 0, "magnetic_order": "none"}, "notes_on_the_results": {"notes": ["The second strongest line, at 511 cm⁻¹, is 96% as strong as the strongest, so a small error could make them change places.", "The Born charges, as means over directions and each element's atoms, are 2.47 for Sr, 4.44 for Y, 6.59 for Ta and −2.66 for O."]}, "run_times": {"this_property": ["r²SCAN DFPT Γ-point phonons, permittivity and Born charges with their ground state (20 atoms, 36 k-points, 144-point k-mesh for the field's response in a reduced basis): 7.7 min on 16 vCPUs (Intel Xeon)."]}}